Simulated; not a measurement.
{"formula": "Ca2AuGa3", "space_group": "Fmmm", "property": "Bader charges", "method": {"name": "r²SCAN, with Bader's analysis of the density", "program": "our DFT code", "known_error": "In our tests on over 100 crystals, our DFT code's and VASP's mean charges of an element differed by 0.01 e in the median, and by about 0.3 e at most, in perchlorates, where our DFT code's match a calculation with all the electrons."}, "notes": ["Sites are numbered by element in the order of the structure's list, and are given only where an element's atoms differ by 0.05 e or more.", "A Bader charge is not an oxidation state: in a salt it's usually smaller, and in an alloy it also counts how the atoms share the space.", "Our own script averages the atoms' charges, and gives any maximum of the density on a bond between two like atoms of a non-metal or metalloid to those atoms.", "Electrons between the atoms, as in an electride, count as an atom's unless the density has a maximum there.", "The values leave out spin–orbit coupling."], "caution": "The crystal's structure or ground state is in some doubt; see the notes after the results.", "structure": {"cell": {"a": 7.449, "b": 8.957, "c": 15.54}, "sites": [["Ca", "8f", 0.25, 0.25, 0.25], ["Ca", "8g", 0.2424, 0, 0], ["Au", "8i", 0, 0, 0.1676], ["Ga", "8i", 0, 0, 0.3349], ["Ga", "16m", 0, 0.2479, 0.4172]], "relaxed_in": "r²SCAN", "starting_structure": "a calculated one from the Alexandria database"}, "values": {"mean_charges_e": {"Ca": 1.39, "Au": -1.33, "Ga": -0.48}, "charges_of_unlike_sites_e": {"Ga1": -0.43, "Ga2": -0.51}, "mean_basin_volumes_Å3": {"Ca": 13.8, "Au": 30.4, "Ga": 23.9}}, "ground_state": {"method": "r²SCAN", "program": "our DFT code", "energy_above_hull_meV_per_atom": 26, "magnetic_order": "none"}, "notes_on_the_results": {"notes": ["The remaining notes are on the crystal's structure and ground state.", "Another structure of this formula, one built by analogy with a form of Ca₂ZnGa₃, in space group Cm, lies 20 meV per atom below the crystal."]}, "run_times": {"this_property": ["Our DFT code, r²SCAN single point with Bader charges (12 atoms, 400 k-points): 14 s on 16 vCPUs (AMD EPYC)."]}}